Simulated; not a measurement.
{"formula": "C22H26O4", "space_group": "P-1", "property": "refractive index and optical absorption", "method": {"name": "r²SCAN+rVV10 by independent particles, moved to HSE06's gap, without excitons, local fields, phonons or spin–orbit coupling", "program": "dft", "known_error": "In our tests on three crystals of molecules or rare-gas atoms the refractive index was 6 to 9% too high, partly because their relaxed cells are denser than the measured ones."}, "notes": ["Local fields, which are strong in a molecule or a molecular ion, would lower the index most along its bonds, and can halve the birefringence, though they hardly changed a carbonate's.", "The onsets rest on HSE06's gap, which is too narrow in such crystals, and leave out excitons, which lower a real edge and so take back much of that error, or reverse it. In our two tests, that gap lay 0.3 and 0.4 eV above the measured edge of absorption.", "Coordinates of k are in the reciprocal axes of the conventional cell.", "The remaining notes are on the crystal's structure and ground state.", "In a crystal of molecules, the gap in r²SCAN+rVV10 was typically 35 to 45% narrower than by G₀W₀ in our tests."], "values": {"refractive_index_at_long_wavelengths": 1.77, "electronic_permittivity": 3.17, "refractive_index_at_589_nm": 1.84, "refractive_index_at_589_nm_by_polarisation": {"at 49° from a": 1.58, "at 17° from c": 1.7, "at 34° from b": 2.24}, "birefringence_at_long_wavelengths": 0.509, "birefringence_at_589_nm": 0.658, "abbe_number": 12, "onset_of_direct_absorption_at_1_per_μm_eV": 3.6, "onset_above_band_gap_eV": 0.0, "onset_of_direct_absorption_at_10_per_μm_eV": 3.62, "direct_absorption_at_589_nm_per_μm": 0, "efficiency_of_an_ideal_solar_cell_0.5_μm_thick_by_direct_absorption_percent": 0.9}, "structure": {"cell": {"a": 5.36, "b": 8.087, "c": 11.856, "alpha": 71.17, "beta": 89.95, "gamma": 72.01}, "sites": [["C", "2i", 0.0135, 0.3966, 0.2154], ["C", "2i", 0.0863, 0.7261, 0.6944], ["C", "2i", 0.1502, 0.5024, 0.2332], ["C", "2i", 0.206, 0.1548, 0.6484], ["C", "2i", 0.2223, 0.8238, 0.7241], ["C", "2i", 0.2381, 0.6191, 0.1309], ["C", "2i", 0.3237, 0.044, 0.0798], ["C", "2i", 0.3249, 0.9611, 0.6396], ["C", "2i", 0.352, 0.2846, 0.581], ["C", "2i", 0.4048, 0.1819, 1.0012], ["C", "2i", 0.4187, 0.8647, 0.0782], ["H", "2i", 0.0253, 0.5967, 0.8762], ["H", "2i", -0.0034, 0.21, 0.6137], ["H", "2i", 0.0483, 0.7409, 0.6007], ["H", "2i", 0.185, 0.0747, 0.1426], ["H", "2i", 0.1933, 0.5088, 0.3206], ["H", "2i", 0.2125, 0.1443, 0.7428], ["H", "2i", 0.2582, 0.8031, 0.819], ["H", "2i", 0.2597, 0.4247, 0.5825], ["H", "2i", 0.2903, 0.9662, 0.5473], ["H", "2i", 0.3318, 0.3221, 1.0018], ["H", "2i", 0.3585, 0.2911, 0.4876], ["H", "2i", 0.4447, 0.7637, 0.3777], ["H", "2i", 0.4604, 0.0827, 0.3381], ["O", "2i", 0.2233, 0.621, 0.0284], ["O", "2i", 0.339, 0.734, 0.1649]], "relaxed_in": "r²SCAN+rVV10", "starting_structure": "a measured one from the Crystallography Open Database"}, "ground_state": {"method": "r²SCAN+rVV10", "program": "dft", "energy_above_hull_meV_per_atom": 177, "magnetic_order": "none"}, "notes_on_the_results": {"notes": ["Every transition is moved up by 0.76 eV, which makes the least direct gap 3.60 eV, as in HSE06. That is also its band gap.", "The transition across r²SCAN+rVV10's least direct gap, at the zone-boundary point k = (0.5, 0.5, 0.5), is allowed: its Kane energy 2|p|²/m is 2.58 eV, as a mean over polarisations.", "Some polarisation reaches 1 per μm at 3.60 eV, and each has done so by 5.27 eV. But they don't all reach it at once until 5.70 eV.", "Up to 11 eV, the mean ε₂, smoothed by 0.1 eV, has peaks of 5.5 at 3.8 eV, 2.1 at 4.5 eV, 2.5 at 6.0 eV and 0.81 at 6.9 eV.", "The mean indices, the absorption, its onsets and the efficiency are from n and k averaged over the three principal polarisations, whose permittivities are the eigenvalues of the complex tensor. The electronic permittivity is the mean of those eigenvalues in the static limit, and so needn't be the mean index squared.", "At photon energies where a polarisation has a negative ε₁ and an ε₂ under 0.05, it reflects light and hardly absorbs it, so its k counts as zero in the absorption, the onsets and the efficiency.", "The remaining notes are on the crystal's structure and ground state.", "Its volume ends 7% smaller than in the measured structure from which it began. The calculation leaves out thermal and zero-point expansion."]}, "run_times": {"this_property": ["HSE06 single point with band energies (52 atoms, 24 k-points, bands at 4 k-points): 29 s on 32 vCPUs (AMD EPYC).", "r²SCAN+rVV10 single point with independent-particle optics (52 atoms, 48 k-points, 24-point k-mesh for the optics, 187 bands, k·p interpolation between the k-points): 34 s on 16 vCPUs (AMD EPYC).", "r²SCAN+rVV10 single point with independent-particle optics (52 atoms, 48 k-points, 1 k-point for the optics, 71 empty bands): 25 s on 16 vCPUs (AMD EPYC).", "Together these used 31 vCPU-minutes."]}}